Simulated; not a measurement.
{"formula": "CaYAuIn", "space_group": "P4mm", "property": "orbital make-up of the electronic states", "method": {"name": "r²SCAN, with Löwdin's projections of the states", "program": "our DFT code", "known_error": "In our tests on 61 crystals, our DFT code and VASP agreed within 0.05 eV on a centre and 1 point on a share nine times in ten, but another choice of orbitals often changes a share by 10 to 60% of itself, and typically moves a centre by 0.1 eV, or by 0.3 for an early metal's d and 0.7 for a metal's p."}, "notes": ["Our DFT code projects the states on free atoms' orbitals, made orthogonal by Löwdin's method, and our own script averages over energy, so counts and shares are approximate.", "A shell's centre is the mean energy of the middle 80% of its filled states, over all its element's atoms, and its marks are the means around their 10% and 90% points. Its count includes its share of the bonds, so a formally empty shell has one too.", "Energies are from the Fermi level, and states are counted down to −12 eV, or −17 for Y 4d, In 5s and In 5p. A shell may have gaps between its marks, so its centre is a mean and needn't be a level. Weight in a distant band can pull a mark far out, and the centre too.", "Densities of states are of both spins, and are converged to about 5%, except beside narrow peaks and in dips. Those at the Fermi level are averaged over about 0.1 eV, so beside a steep edge they take in its tail.", "The rest of the states lies in shells that aren't named, such as most elements' outer s, or in no orbital, as between the atoms. Most metals' empty p shells aren't projected on, so their neighbours' counts and shares take in part of that weight.", "The empty d shell of Ca is projected on for the shares, and not for the counts.", "The d shells of Ca and Y are wide enough to take in part of the neighbours' states, so their weight in the filled states and at the Fermi level can be too high.", "These states are calculated without spin–orbit coupling, which would split Au 5d and In 5p."], "values": {"filled_shells": {"Y 4d": {"electrons_per_atom": 2.1, "centre_eV": -2.41, "lower_mark_eV": -5.4, "upper_mark_eV": -0.3}, "Au 5d": {"electrons_per_atom": 9.7, "centre_eV": -4.85, "lower_mark_eV": -5.4, "upper_mark_eV": -4.2}, "In 5s": {"electrons_per_atom": 1.4, "centre_eV": -5.35, "lower_mark_eV": -7.1, "upper_mark_eV": -2.3}, "In 5p": {"electrons_per_atom": 2.6, "centre_eV": -1.71, "lower_mark_eV": -5.0, "upper_mark_eV": -0.3}}, "states_at_the_fermi_level_per_eV_per_atom": 0.53, "mean_states_per_eV_per_atom_in_ranges_from_the_fermi_level": {"−1.5 to 0 eV": 0.58, "−0.3 to 0 eV": 0.57, "0 to 0.3 eV": 0.48, "0 to 1.5 eV": 0.53}, "shares_at_the_fermi_level_percent": {"Y 4d": 36, "In 5p": 24, "Ca 3d": 16, "Au 5d": 4, "In 5s": 3, "the rest": 17}, "states_at_the_fermi_level_per_eV_per_atom_of_its_element": {"Ca 3d": 0.33, "Y 4d": 0.78, "Au 5d": 0.078, "In 5s": 0.054, "In 5p": 0.52}}, "structure": {"cell": {"a": 3.61, "c": 7.818}, "sites": [["Ca", "1a", 0, 0, 0], ["Y", "1a", 0, 0, 0.4556], ["Au", "1b", 0.5, 0.5, 0.2475], ["In", "1b", 0.5, 0.5, 0.7233]], "relaxed_in": "r²SCAN", "starting_structure": "a calculated one from the Alexandria database"}, "ground_state": {"method": "r²SCAN", "program": "our DFT code", "energy_above_hull_meV_per_atom": 29, "magnetic_order": "none"}, "notes_on_the_results": {"notes": ["Within 1.5 eV of the Fermi level the density of states, per eV and atom and averaged over about 0.1 eV, is highest (0.83) at +1.00 eV. It stays above half of that from −1.48 to +1.18 eV. Within 1.5 eV of the Fermi level it is lowest (0.33) at +1.30 eV."]}, "run_times": {"this_property": ["Our DFT code, r²SCAN single point with density of states, 2 runs (4 atoms, 500 k-points, 2,916-point k-mesh for the density of states): 35 s each on 4 vCPUs (AMD EPYC).", "Of these, the runs added for the analysis of the shells (methods run: r²SCAN) used 2.3 vCPU-minutes.", "Of these, the runs added for the analysis of the Fermi level (methods run: r²SCAN) used 2.3 vCPU-minutes.", "A calculation may also rest on runs that weren't added for it."]}}